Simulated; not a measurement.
{"formula": "YMgSn2", "space_group": "I-42m", "property": "plasma frequency and Fermi velocity", "method": {"name": "r²SCAN", "program": "The DFT code and BoltzTraP2 26.3.1", "known_error": "In our tests on 28 metals, its plasma frequencies missed the measured ones by 13% in the median and were mostly too high, most of all in the magnets Fe and FeSn, at 1.7 and 2.6 times the measured."}, "notes": ["BoltzTraP2 interpolated the bands from 148 irreducible k-points. The sums over the Fermi surface are at 300 K, without spin–orbit coupling. The plasma frequency is Drude's, unscreened. All electrons are taken to have one mean free path λ, which isn't calculated. Correlations that make electrons heavier are left out."], "caution": "The crystal's structure or ground state is in some doubt; see the notes after the results.", "values": {"plasma_frequency_eV": 2.37, "rms_fermi_velocity_1e5_m_per_s": 5.32, "resistivity_times_mean_free_path_1e-16_ohm_m2": 48.2, "lowest_plasma_frequency_eV": 2.07, "highest_plasma_frequency_eV": 2.51, "resistivity_times_mean_free_path_along_best_axis_1e-16_ohm_m2": 44.2, "resistivity_times_mean_free_path_along_worst_axis_1e-16_ohm_m2": 58.5}, "structure": {"cell": {"a": 8.18, "c": 11.952}, "sites": [["Y", "4d", 0, 0.5, 0.25], ["Y", "4e", 0, 0, 0.1565], ["Mg", "8i", 0.1653, 0.1653, 0.3931], ["Sn", "8f", 0.3198, 0, 0], ["Sn", "8i", 0.1942, 0.1942, 0.661]], "relaxed_in": "r²SCAN", "starting_structure": "a calculated one from the Open Quantum Materials Database"}, "ground_state": {"method": "r²SCAN", "program": "dft", "energy_above_hull_meV_per_atom": 0, "magnetic_order": "none"}, "notes_on_the_results": {"notes": ["The plasma frequency is 2.51 eV in the ab plane and 2.07 along c, with a root mean square of 2.37. On their own k-mesh, these sums have 0.19 states per eV and atom at the Fermi level.", "The resistivity times λ is 44.2 × 10⁻¹⁶ Ω m² in the ab plane and 58.5 along c, with a harmonic mean of 48.2.", "The remaining notes are on the crystal's structure and ground state.", "Learned potentials relaxed some other structures of this formula and put them higher, and DFT didn't calculate them, so one may still be lower."]}, "run_times": {"this_property": ["r²SCAN single point with band energies, 5 runs (16 atoms, 5×5×5 k-mesh): from 11 s (bands at 27 k-points) to 65 s (bands at 320 k-points) on 16 vCPUs (AMD EPYC), summing to 3.1 min.", "BoltzTraP2, band interpolation and Boltzmann transport, 3 runs (16 atoms, 6 bands): from 3 s (27 irreducible k-points) to 4 s (148 irreducible k-points) on 4 vCPUs (AMD EPYC), summing to 10 s.", "Together these used 51 vCPU-minutes."]}}